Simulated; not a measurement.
{"formula": "NbNi2Se3", "space_group": "P2_1/m", "property": "electric field gradients and quadrupole couplings", "method": {"name": "r²SCAN+rVV10", "program": "our DFT code", "known_error": "In our tests on 74 crystals, 83 quadrupole couplings of various elements lay typically 10% from the measured ones, and within 25% four times in five, though small ones can be far off."}, "notes": ["The gradients are for atoms at rest. Vzz is the tensor's principal value of largest size. A coupling is the size of eQVzz/h, for the isotope's tabulated quadrupole moment Q (Stone, IAEA, INDC(NDS)-0833, 2021). A site's number counts its element's sites in the structure's order."], "caution": "Some of these results are doubtful; see the notes after them.", "values": {"sites": {"Ni1": {"Vzz_1e21_V_per_m2": 3.02, "asymmetry": 0.0, "isotope": "61Ni", "quadrupole_coupling_size_MHz": 11.8, "highest_NQR_line_MHz": 5.92}, "Ni2": {"Vzz_1e21_V_per_m2": -4.01, "asymmetry": 0.69, "isotope": "61Ni", "quadrupole_coupling_size_MHz": 15.7, "highest_NQR_line_MHz": 8.44}, "Nb": {"Vzz_1e21_V_per_m2": -4.86, "asymmetry": 0.22, "Vzz_axis": "at 18° to its shortest bond (to Se)", "isotope": "93Nb", "quadrupole_coupling_size_MHz": 37.6, "highest_NQR_line_MHz": 6.24}, "Se1": {"Vzz_1e21_V_per_m2": -15.4, "asymmetry": 0.54}, "Se2": {"Vzz_1e21_V_per_m2": -13.1, "asymmetry": 0.42}, "Se3": {"Vzz_1e21_V_per_m2": 12.0, "asymmetry": 0.34}}}, "structure": {"cell": {"a": 6.912, "b": 3.564, "c": 9.654, "beta": 104.46}, "sites": [["Ni", "2e", 0.0584, 0.25, 0.4311], ["Ni", "2e", 0.5916, 0.25, 0.0886], ["Nb", "2e", 0.2205, 0.25, 0.7045], ["Se", "2e", 0.5795, 0.25, 0.8396], ["Se", "2e", 0.7192, 0.25, 0.4942], ["Se", "2e", 0.9499, 0.25, 0.1723]], "relaxed_in": "r²SCAN+rVV10", "starting_structure": "a calculated one, made by putting other elements into a structure from the Materials Project or the Crystallography Open Database and relaxing it with the learned potential PET-OMat"}, "ground_state": {"method": "r²SCAN+rVV10", "program": "our DFT code", "energy_above_hull_meV_per_atom": 19, "magnetic_order": "none"}, "notes_on_the_results": {"notes": ["By Löwdin's projections, Nb's d orbitals hold 4.24 electrons, and dxy + dx²−y² − (dxz + dyz)/2 − dz² is −0.15, with z along the axis of Vzz. These counts move charge from anions to cations, so they compare only between sites with like neighbours, and to about 0.03 electron. A positive imbalance makes Vzz more positive, but uneven p orbitals, which aren't counted, often outweigh it.", "The gradient at Ni1 and Ni2 is less sure than the known error says. In our repeats of gradients over 0.3 × 10²¹ V/m² that passed our other checks, our DFT code's and VASP's sizes differed by over a quarter at 17 of 48 sites of Ni and 12 of 44 of Ir, against 4% of all others.", "At Ni1, Ni2, Se1, Se2 and Se3, a coarser mesh of k-points may change the gradient by up to a quarter, or by 0.04 × 10²¹ V/m² where it is small."]}, "run_times": {"this_property": ["Our DFT code, r²SCAN+rVV10 single point with electric field gradients, 2 runs (12 atoms): 12 s (392 k-points) and 19 s (840 k-points) on 16 vCPUs (AMD EPYC).", "Our DFT code, r²SCAN+rVV10 single point (12 atoms, 392 k-points): 26 s on 16 vCPUs (AMD EPYC).", "Together these used 15 vCPU-minutes."]}}